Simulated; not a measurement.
{"formula": "Sc2Cu2In", "space_group": "P4_2/mnm", "property": "Bader charges", "method": {"name": "r²SCAN, with Bader's analysis of the density", "program": "our DFT code", "known_error": "In our tests on over 100 crystals, our DFT code's and VASP's mean charges of an element differed by 0.01 e in the median, and by about 0.3 e at most, in perchlorates, where our DFT code's match a calculation with all the electrons."}, "notes": ["A Bader charge is not an oxidation state: in a salt it's usually smaller, and in an alloy it also counts how the atoms share the space.", "Our own script averages the atoms' charges, and gives any maximum of the density on a bond between two like atoms of a non-metal or metalloid to those atoms.", "Electrons between the atoms, as in an electride, count as an atom's unless the density has a maximum there."], "structure": {"cell": {"a": 7.215, "c": 6.848}, "sites": [["Sc", "4f", 0.1572, 0.1572, 0], ["Sc", "4g", 0.3178, 0.6822, 0], ["Cu", "8j", 0.3773, 0.3773, 0.2187], ["In", "4d", 0, 0.5, 0.25]], "relaxed_in": "r²SCAN", "starting_structure": "a calculated one from the Open Quantum Materials Database"}, "values": {"mean_charges_e": {"Sc": 1.52, "Cu": -1.19, "In": -0.67}, "mean_basin_volumes_Å3": {"Sc": 11.6, "Cu": 19.9, "In": 26.1}}, "ground_state": {"method": "r²SCAN", "program": "our DFT code", "energy_above_hull_meV_per_atom": 0, "magnetic_order": "none"}, "run_times": {"this_property": ["Our DFT code, r²SCAN single point with Bader charges (20 atoms, 250 k-points): 44 s on 16 vCPUs (Intel Xeon)."]}}